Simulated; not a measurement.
{"formula": "Hf2GeSb", "space_group": "P6_3/mmc", "property": "Mössbauer parameters", "of": {"nucleus": "121Sb"}, "method": {"name": "r²SCAN", "program": "dft", "known_error": "In our tests its isomer shifts missed 16 measured ones by 0.5 mm/s on average, and its quadrupole couplings missed 83 measured ones of various elements, three of them Sb's, by 10% in the median."}, "notes": ["The parameters are for atoms at rest. Velocities are for the γ ray of 37.13 keV. The coupling is eQVzz, for the ground level's tabulated quadrupole moment Q of −543 mb (Stone, IAEA, INDC(NDS)-0833, 2021).", "The isomer shift is against InSb, from the density at the nucleus by a straight line that is fitted to the measured shifts of 16 sites. In our tests that line put InSb itself at +0.47 mm/s, and not at zero. How well it ranks similar crystals hasn't been tested.", "Spin–orbit coupling is left out, which can move the gradients at and beside Hf and Sb. In our tests it moved some heavy elements' by next to nothing, and Bi's in Bi₂Se₃ by over half."], "structure": {"cell": {"a": 3.924, "c": 13.189}, "sites": [["Hf", "4f", "1/3", "2/3", 0.6099], ["Ge", "2a", 0, 0, 0], ["Sb", "2c", "1/3", "2/3", 0.25]], "relaxed_in": "r²SCAN", "starting_structure": "a guess, made by putting other elements into another crystal's structure, and relaxing or resizing it with learned potentials"}, "values": {"sites": {"Sb": {"isomer_shift_mm_per_s": 1.72, "quadrupole_coupling_mm_per_s": 1.1, "Vzz_1e21_V_per_m2": -2.51, "asymmetry": 0, "Vzz_axis": "along c"}}}, "ground_state": {"method": "r²SCAN", "program": "dft", "energy_above_hull_meV_per_atom": 0, "magnetic_order": "none"}, "notes_on_the_results": {"notes": ["By Löwdin's projections, Sb's valence shell holds 1.49 s and 3.72 p electrons, of which the p orbital along the axis of Vzz holds 1.27 electrons, and the two across it 1.23 each on average. These counts move charge from anions to cations, so they compare only between sites with like neighbours, and to about 0.03 electron. In our tests an imbalance of under 0.2 electron followed the gradient poorly. In a few test crystals an s electron was worth about −19 mm/s of shift, and a p electron +1."]}, "run_times": {"this_property": ["r²SCAN single point with electric field gradients (8 atoms, 3,087 k-points): 15 s on 16 vCPUs (AMD EPYC).", "r²SCAN single point with electric field gradients (8 atoms, 1,280 k-points): 25 s on 4 vCPUs (AMD EPYC).", "r²SCAN single point (8 atoms, 676 k-points): 29 s on 4 vCPUs (AMD EPYC).", "Together these used 7.6 vCPU-minutes."]}}